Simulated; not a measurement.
{"formula": "MgRuGe", "space_group": "I4mm", "property": "plasma frequency and Fermi velocity", "method": {"name": "r²SCAN", "program": "The DFT code and BoltzTraP2 26.3.1", "known_error": "In our tests on 28 metals, its plasma frequencies missed the measured ones by 13% in the median and were mostly too high, most of all in the magnets Fe and FeSn, at 1.7 and 2.6 times the measured."}, "notes": ["BoltzTraP2 interpolated the bands from 387 irreducible k-points. The sums over the Fermi surface are at 300 K, without spin–orbit coupling. The plasma frequency is Drude's, unscreened. All electrons are taken to have one mean free path λ, which isn't calculated. Correlations that make electrons heavier are left out."], "values": {"plasma_frequency_eV": 1.53, "rms_fermi_velocity_1e5_m_per_s": 3.53, "resistivity_times_mean_free_path_1e-16_ohm_m2": 91.0, "lowest_plasma_frequency_eV": 1.39, "highest_plasma_frequency_eV": 1.77, "resistivity_times_mean_free_path_along_best_axis_1e-16_ohm_m2": 77.6, "resistivity_times_mean_free_path_along_worst_axis_1e-16_ohm_m2": 99.7}, "structure": {"cell": {"a": 3.166, "c": 9.089}, "sites": [["Mg", "2a", 0, 0, 0], ["Ru", "2a", 0, 0, 0.317], ["Ge", "2a", 0, 0, 0.6893]], "relaxed_in": "r²SCAN", "starting_structure": "a calculated one from the Alexandria database"}, "ground_state": {"method": "r²SCAN", "program": "dft", "energy_above_hull_meV_per_atom": 44, "magnetic_order": "none"}, "notes_on_the_results": {"notes": ["The plasma frequency is 1.39 eV in the ab plane and 1.77 along c, with a root mean square of 1.53. On their own k-mesh, these sums have 0.11 states per eV and atom at the Fermi level.", "The resistivity times λ is 99.7 × 10⁻¹⁶ Ω m² in the ab plane and 77.6 along c, with a harmonic mean of 91.0.", "The remaining notes are on the crystal's structure and ground state.", "The crystal lies 44 meV per atom above another structure of this formula, one from OQMD in space group P4/nmm."]}, "run_times": {"this_property": ["r²SCAN single point with band energies, 3 runs (3 atoms, 972 k-points): from 9 s (bands at 387 k-points) to 18 s (bands at 320 k-points) on 4 vCPUs, summing to 39 s.", "BoltzTraP2, band interpolation and Boltzmann transport, 2 runs (3 atoms, 2 bands): 5 s (161 irreducible k-points) and 5 s (387 irreducible k-points) on 4 vCPUs (AMD EPYC).", "Together these used 3.3 vCPU-minutes."]}}